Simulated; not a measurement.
{"formula": "C19H13CoNO5", "space_group": "C2/c", "property": "Bader charges", "method": {"name": "r²SCAN+rVV10, with Bader's analysis of the density", "program": "our DFT code", "known_error": "In our tests on over 100 crystals, our DFT code's and VASP's mean charges of an element differed by 0.01 e in the median, and by about 0.3 e at most, in perchlorates, where our DFT code's match a calculation with all the electrons."}, "notes": ["Sites are numbered by element in the order of the structure's list, and are given only where an element's atoms differ by 0.05 e or more.", "A Bader charge is not an oxidation state: in a salt it's usually smaller, and in an alloy it also counts how the atoms share the space.", "Our own script averages the atoms' charges, and gives any maximum of the density on a bond between two like atoms of a non-metal or metalloid to those atoms.", "The remaining notes are on the crystal's structure and ground state.", "Without a U, the gap in r²SCAN+rVV10 of a compound with moments on an open d shell can be several times too narrow.", "r²SCAN+rVV10 can choose the wrong magnetic order, or give one to a crystal that really has none."], "structure": {"cell": {"a": 12.886, "b": 17.83, "c": 7.105, "beta": 116.73}, "sites": [["N", "4e", 0, 0.132, 0.25], ["H", "4e", 0, 0.5882, 0.25], ["H", "8f", 0.0744, 0.2316, 0.6623], ["H", "8f", 0.1735, 0.1334, 0.3293], ["H", "8f", 0.1771, 0.3822, 0.2934], ["H", "8f", 0.1777, 0.4826, 0.7997], ["H", "8f", 0.182, 0.2729, 0.326], ["H", "8f", 0.1628, 0.3581, 0.762], ["Co", "4a", 0, 0, 0], ["C", "4e", 0, 0.2877, 0.25], ["C", "4e", 0, 0.3701, 0.25], ["C", "4e", 0, 0.5274, 0.25], ["C", "8f", 0.0995, 0.169, 0.296], ["C", "8f", 0.0991, 0.4106, 0.2767], ["C", "8f", 0.1005, 0.246, 0.2929], ["C", "8f", 0.0992, 0.4883, 0.2777], ["C", "8f", 0.143, 0.103, 0.8778], ["C", "8f", 0.1518, 0.24, 0.8096], ["C", "8f", 0.2007, 0.1784, 0.9415], ["C", "8f", 0.2006, 0.3109, 0.867], ["O", "4e", 0, 0.0572, 0.25], ["O", "8f", 0.0997, 0.0874, 0.6846], ["O", "8f", 0.1409, 0.0626, 0.0218]], "relaxed_in": "r²SCAN+rVV10", "starting_structure": "a measured one from the Crystallography Open Database"}, "values": {"mean_charges_e": {"N": -0.76, "H": 0.08, "Co": 1.48, "C": 0.21, "O": -1.15}, "charges_of_unlike_sites_e": {"H1": 0.04, "H2": 0.07, "H3": 0.16, "H4": 0.05, "H5": 0.1, "H6": 0.08, "H7": 0.06, "C1": 0.0, "C2": -0.02, "C3": -0.03, "C4": 0.46, "C5": -0.05, "C6": 0.01, "C7": -0.03, "C8": 1.74, "C9": -0.04, "C10": -0.04, "C11": -0.04, "O1": -0.71, "O2": -1.26, "O3": -1.26}, "mean_basin_volumes_Å3": {"N": 8.8, "H": 6.0, "Co": 9.0, "C": 10.2, "O": 14.4}}, "ground_state": {"method": "r²SCAN+rVV10", "program": "our DFT code", "energy_above_hull_meV_per_atom": 227, "magnetic_order": "antiferromagnetic"}, "run_times": {"this_property": ["Our DFT code, r²SCAN+rVV10 single point with Bader charges (78 atoms, 60 k-points, spin-polarised): 4.1 min on 16 vCPUs (AMD EPYC)."]}}